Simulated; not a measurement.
{"formula": "Li4Tb3DyTe8", "space_group": "R-3m", "property": "band gap", "method": {"name": "HSE06, without phonons or spin–orbit coupling, but for the values that name the coupling", "program": "our DFT code", "known_error": "In our tests on six semiconductors with 4f electrons in the core, HSE06's gap was narrower than the measured one, mostly an edge of absorption, by 0.35 eV on average and by up to 0.6."}, "notes": ["Whether the gap is direct is left open, since the calculated cell is nearly 4 copies of a smaller one, whose bands it folds together.", "Real 4f levels can lie within the gap, and absorb light below it.", "The remaining notes are on the crystal's structure and ground state.", "Tb and Dy are calculated as trivalent, with their 4f electrons held in the core, so those moments and levels are left out. Their PAW files are pslibrary's, regenerated with an added f projector that was set by agreement with VASP.", "The ground state's values with spin–orbit coupling are our DFT code's without it, plus the changes that VASP finds in r²SCAN, since our DFT code can't add it with our PAW files that hold 4f electrons in the core."], "caution": "The crystal's structure or ground state is in some doubt; see the notes after the results.", "values": {"band_gap_eV": 1.49, "gap_type": null, "least_direct_gap_eV": null, "band_gap_with_spin_orbit_eV": 1.21}, "structure": {"cell": {"a": 8.655, "c": 21.048}, "sites": [["Li", "3a", 0, 0, 0], ["Li", "9e", 0.5, 0, 0], ["Tb", "9d", 0.5, 0, 0.5], ["Dy", "3b", 0, 0, 0.5], ["Te", "6c", 0, 0, 0.252], ["Te", "18h", 0.1662, 0.8338, 0.5851]], "relaxed_in": "r²SCAN+rVV10", "starting_structure": "a calculated one from the Alexandria database"}, "ground_state": {"method": "r²SCAN+rVV10", "program": "our DFT code", "energy_above_hull_meV_per_atom": 0, "band_gap_eV": 1.18, "band_gap_with_spin_orbit_eV": 0.89, "magnetic_order_without_4f_moments": "none"}, "notes_on_the_results": {"notes": ["The gap with spin–orbit coupling is HSE06's, less the 0.28 eV that the coupling takes from the gap in VASP's r²SCAN on this structure. That is only an estimate, and may be too wide, since VASP's band edges weren't searched for. The coupling can't be added in our DFT code, since our PAW files with 4f electrons in the core are only scalar-relativistic.", "The remaining notes are on the crystal's structure and ground state.", "The ground state's band edges weren't searched for again with spin–orbit coupling, so its gap with that may be too wide."]}, "run_times": {"this_property": ["Our DFT code, HSE06 single point (16 atoms, 50 k-points): 2.6 min on 16 vCPUs (Intel Xeon)."]}}